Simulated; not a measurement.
{"formula": "Ga7AlAs8", "space_group": "F-43m", "property": "point defect", "of": {"defect": "Mn on Ga's site", "site": ["Ga", "4a", 0, 0, 0]}, "method": {"name": "r²SCAN supercell at one k-point, searched from several starting structures in PBEsol, corrected for its size, and set against HSE06's band edges, with the energies of the states that are stable or nearly so from a larger supercell of 128 atoms", "program": "VASP 6.6.1, with our DFT code for the band edges and the permittivity, and pydefect 0.10.1 for the correction", "known_error": "Twenty-nine levels of Ti to Cu, nearly all in tetrahedral semiconductors, were 0.2 eV from measured ones on average, but both in gaps of over 3.5 eV were 0.8 too high; formation energies were 0.5 eV off for Schottky and Frenkel pairs, nearly all in halides, and a like calculation of neutral oxygen vacancies was 0.8 eV off; those tests had no larger supercell."}, "notes": ["Where Mn has a partly filled d or f shell, its levels are less sure, since r²SCAN misplaces such a shell.", "Only the nearest neighbours are listed, so longer bonds may be left out. An element's sites are numbered in the order in which the structure lists them."], "caution": "Some of these results are doubtful; see the notes after them.", "values": {"host_band_gap_eV": 1.46, "stable_charges": [0, -1], "further_charges_may_be_stable": true, "transition_levels": [{"charges": "0/-1", "above_valence_band_eV": 0.29, "below_conduction_band_eV": 1.17}], "formation_energy_with_fermi_level_at_valence_band_top_eV": {"0": 1.06, "-1": 1.35}, "formation_energy_with_fermi_level_in_mid_gap_eV": 0.62, "growth_for_these_energies": {"favours_the_defect": "most", "chemical_potentials_from_elements_at_0_K_eV": {"Mn": -0.37, "Ga": -0.38}, "in_equilibrium_with": ["solid AlAs from the Materials Project", "solid MnAs from the Materials Project"]}, "unpaired_electrons": {"0": 4, "-1": 5}}, "structure": {"cell": {"a": 11.337}, "sites": [["Ga", "4a", 0, 0, 0], ["Ga", "24g", 0.0002, 0.25, 0.25], ["Al", "4b", 0.5, 0.5, 0.5], ["As", "16e", 0.3751, 0.3751, 0.3751], ["As", "16e", 0.875, 0.875, 0.875]], "relaxed_in": "r²SCAN", "starting_structure": "an ordered model of a disordered alloy, made by putting other elements into a structure from the Materials Project or the Crystallography Open Database and relaxing it with the learned potential PET-OMat"}, "ground_state": {"method": "r²SCAN", "program": "our DFT code", "energy_above_hull_meV_per_atom": 1, "magnetic_order": "none"}, "notes_on_the_results": {"notes": ["Charges from +4 to −2 were calculated, in a supercell of 64 atoms whose images lie 11.3 Å apart. There, at one mean-value k-point, away from Γ, VASP relaxed 93 defect structures with PBEsol, and then, with r²SCAN, the best at each charge that the defect held. A relaxation stops, often at its first step in the second functional, once it is predicted to gain under 4 meV more in the first or 8 meV in the second, and that gain is counted. One that runs out of steps may have up to 50 meV left. The size correction (after Kumagai and Oba) uses a static permittivity of 13.1. Each of two sites of Ga had its own search through the charges. The numbers here are for the site Ga1, on which the defect costs least in r²SCAN, to within 0.05 eV, at a charge of 0.", "Aligned by the mean electrostatic potential, HSE06's valence-band top lies 0.17 eV below r²SCAN's, and its conduction-band bottom 0.23 eV above r²SCAN's, whose gap is 1.06 eV with the supercell's settings. Unless it is said below, a deep level stays put while those edges move, so its depth changes by that edge's shift.", "With r²SCAN, VASP also relaxed the states that are stable or nearly so in a larger supercell, of 128 atoms whose images lie 16.0 Å apart, and corrected them likewise. That changed their energies by −0.02 eV at 0 and +0.01 eV at −1. The results include those changes, while the structures, the relaxation that follows a capture and any other state's energy are the first cell's. Counting from the valence-band top, the first cell alone gave (0/−1) at 0.26 eV.", "At a charge of 0 the hole has a wide orbital made of the band's own states, so that hole's energy is counted from the valence-band top, and moves with it from r²SCAN to HSE06.", "At a charge of 0, with four unpaired electrons and 89% of the atoms' spin on one Mn, it has 4 As at 2.47 Å, where Ga had 4 As at 2.45 Å. At a charge of −1, with five unpaired electrons and 94% of the atoms' spin on one Mn, it has 4 As at 2.49 Å, where Ga had 4 As at 2.45 Å.", "These energies put the crystal 1 meV per atom above its competing phases of other formulas, which is within the functional's error, so it is taken as level with them, which narrows the chemical potentials' range or fixes them.", "The following capture's numbers are only for information, and aren't settled, since a carrier has a wide orbital, which so small a cell confines. At a charge of 0 the defect can capture an electron from the conduction-band bottom, which frees 1.17 eV. The atoms then move, by 1.1 amu^½ Å in mass-weighted distance, and give 0.08 eV to phonons, so the emission peaks at 1.09 eV. They relax too little within the cell for the phonons' energy to be told from noise, but by a classical estimate the band is 0.16 eV wide at half its height at 300 K. As it came, that energy is 27 meV, for a Huang–Rhys factor of 3.2, which is only for information. The two states' parabolas cross 3.5 eV up, which is the classical barrier to capture without light. Any error in HSE06's gap passes into these energies.", "The levels on the other site are only for information, and are from r²SCAN's energies in the first supercell, counted from HSE06's valence-band top. On Ga2 it costs 0.02 eV less in mid-gap, and has (0/−1) at 0.25 eV.", "These further numbers aren't settled. A state at a charge of +1 isn't counted, since a carrier is too loosely held for this method to be trusted on its energy. If it is counted, then by r²SCAN's own states, at +4, +2, +1, 0, −1 and −2, (+1/0) lies 0.00 eV above the valence-band top. A carrier in a wide orbital is counted from its band edge there, and moves with it from r²SCAN to HSE06. The energy of so spread a hole depends on the cell. At its one k-point, the perfect crystal's highest filled level lies 0.19 eV below the valence-band top.", "With the Fermi level at the valence-band top, the formation energy is 4.54 eV at a charge of +4 and 4.86 eV at −2. By these runs those charges are never stable, and in a larger cell the defect may not keep them.", "Elemental Mn is taken as antiferromagnetic, body-centred cubic δ-Mn. That came out below α-Mn, the real form at room temperature, in the collinear magnetic orders that we calculated. With the Fermi level less than 0.11 eV below the conduction-band bottom its energy is below zero, so it would form until it had pushed the Fermi level back.", "The remaining notes are on the crystal's structure and ground state.", "At its size, the gap in r²SCAN is typically 20 to 40% too narrow, by our tests, and can be under half the real one."]}, "run_times": {"this_property": ["Our DFT code, r²SCAN single point (16 atoms, 3×3×3 k-mesh): 10 s on 4 vCPUs (AMD EPYC).", "Our DFT code, HSE06 single point (16 atoms, 4×4×4 k-mesh): 46 s on 16 vCPUs (AMD EPYC).", "Our DFT code, r²SCAN single point with band energies (16 atoms, 4×4×4 k-mesh, bands at 4 k-points): 15 s on 4 vCPUs (AMD EPYC).", "Our DFT code, r²SCAN DFPT Γ-point phonons, permittivity and Born charges with their ground state (16 atoms, 4×4×4 k-mesh, 7×7×7 k-mesh for the density and further k-points of its own for the field's response): 89 s on 16 vCPUs (AMD EPYC).", "pydefect, finite-size charge corrections, 92 runs: 1 to 4 s each on 4 vCPUs (AMD EPYC), summing to 3.8 min.", "Its runs, timed or not, include those on the perfect crystal, and any on an element, but not those behind its hull of competing phases."]}}